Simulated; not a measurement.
{"formula": "Ti2Ni9In", "space_group": "P4/mmm", "property": "optical response and colour of a metal", "method": {"name": "r²SCAN", "program": "dft", "known_error": "In our tests on 21 metals, its reflectance near 633 nm missed the measured one by 4 percentage points in the median, but by 19 to 28 in copper, TiN and AuAl₂, and in an earlier test by 38 in VN."}, "notes": ["The spectrum is that of independent particles, without local fields or spin–orbit coupling. The free electrons' damping isn't calculated, but taken as 0.1 eV. The transitions between bands are smeared by 0.1 eV, and their lifetimes, which would smooth peaks and dips, are left out.", "A reflectance is a flat surface's at normal incidence, and the colour is that of its mirror reflection in daylight. They and ε are means over polarisations. The film is free-standing and has that mean ε, and the sunlight is AM1.5G. The sphere is far smaller than the wavelength, and a value for a range is a mean over photon energy.", "These are the figures of the magnetic order that is given, and can change much with that order. The plasma energy and colour can be far off if the moments are false.", "The lowest plasmon is taken as the first energy at which ε₁ rises through zero with an ε₂ under 2, or under 5 if that zero is sharp. The strongest peak of energy loss can lie far higher. Over 8 eV ε₁ often grazes zero, so the plasmon can be many eV wide, and another zero could have counted. Its energy hasn't been tested against measurement."], "caution": "The crystal's structure or ground state is in some doubt; see the notes after the results.", "structure": {"cell": {"a": 3.614, "c": 10.822}, "sites": [["Ti", "2g", 0, 0, 0.3351], ["Ni", "1c", 0.5, 0.5, 0], ["Ni", "2e", 0, 0.5, 0.5], ["Ni", "2h", 0.5, 0.5, 0.3375], ["Ni", "4i", 0, 0.5, 0.1772], ["In", "1a", 0, 0, 0]], "relaxed_in": "r²SCAN", "starting_structure": "a calculated one from the Alexandria database"}, "values": {"unscreened_plasma_energy_of_free_electrons_eV": 2.42, "least_unscreened_plasma_energy_over_polarisations_eV": 2.23, "polarisation_of_plasmon_and_onset": "across c", "lowest_plasmon_eV": 12.98, "interband_onset_eV": null, "reflectance_percent": {"450 nm": 63, "550 nm": 65, "633 nm": 69, "650 nm": 69}, "permittivity_at_633_nm": {"ε1": -11, "ε2": 37}, "interband_ε2": {"0.5 eV": 37, "0.75 eV": 33, "1 eV": 48, "1.25 eV": 56, "1.5 eV": 63, "2 eV": 35, "3 eV": 17, "5 eV": 7.0}, "plasmonic_quality_−ε1/ε2_at_633_nm": 0.3, "colour_CIELAB": {"L*": 84, "a*": 3, "b*": 1, "C*": 3}, "sunlight_absorbed_by_an_opaque_piece_percent": 35, "daylight_through_a_10_nm_film_percent": 14, "width_of_hyperbolic_range_eV": 0.0, "absorption_of_a_small_sphere_in_water_um2_per_um3": {"400 to 700 nm": 10, "700 to 1350 nm": 2.2}, "mean_interband_ε2_from_800_to_2500_nm": 47}, "ground_state": {"method": "r²SCAN", "program": "dft", "energy_above_hull_meV_per_atom": 18, "magnetic_order": "ferromagnetic", "kind_of_order_is_decided_in_this_method": false}, "notes_on_the_results": {"notes": ["The free electrons' plasma energy is 2.42 eV (2.5 across c and 2.2 along c). The plasmon is given for light polarised across c, where the crystal conducts best. That polarisation's ε₁ first rises through zero at 0.29 eV, but with an ε₂ of 65 that is too damped to count as a plasmon. The lowest zero that is sharp, or has little loss, is the plasmon at 12.98 eV.", "Up to 8 eV, the mean ε₂ of the transitions between bands has a local peak of 65 at 1.4 eV. For light polarised across c, the ε₂ of the transitions between bands is already over 1 at 0.3 eV, the lowest energy that is looked at, so no onset is given. A clear window, in which it stays under 1 just above the plasmon, is looked for only where the plasmon lies under 5 eV.", "At 633 nm, depending on the polarisation, it reflects 69% across c and 67% along c, a contrast of 2 points.", "The absorption of a small sphere of it in water has no strong, clear peak between 0.5 and 5 eV, but rises to 76 μm² per μm³ by 5 eV. The sphere's plasmon needs ε₁ near −3.5 and a small ε₂.", "From 1.56 eV to 1.70 eV, ε₁ is negative for one polarisation and positive for another. But to count as hyperbolic it has to be larger in size than ε₂ in both, and no such range is 0.05 eV wide. Within that stretch it comes nearest at 1.60 eV, where ε is 3.8 + 52i across c and −5.0 + 62i along c.", "The remaining notes are on the crystal's structure and ground state.", "The magnetic order is undecided, since no order with opposed spins was tried. DFT often gives a metal weak moments that the real one lacks, so this one's may not be real."]}, "run_times": {"this_property": ["r²SCAN single point with independent-particle optics (12 atoms, 588 k-points, 147-point k-mesh for the optics, 203 bands, k·p interpolation between the k-points, spin-polarised): 2.0 min on 16 vCPUs (Intel Xeon)."]}}